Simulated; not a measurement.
{"formula": "Co2Ir", "space_group": "Cm", "property": "magnetocrystalline anisotropy and orbital moments", "method": {"name": "r²SCAN with spin–orbit coupling, in the projected form, by second variation, summed by tetrahedra, without the spins' canting", "program": "dft", "known_error": "On 20 ferromagnetic metals in our tests, given their measured structures and orders, it had the measured easy direction for 16 and the anisotropy constant within a factor of two for 10, but another order can reverse its sign. r²SCAN has no unique form for spins that can tilt. On 60 random magnets with small cells, in the DFT code but with smearing, older PAW data and coarser k-meshes, the spin–orbit part in its multicollinear form, which we trust less, differed from the projected form's by a median of 21%, and had the other sign for 6."}, "notes": ["The anisotropy field is 2K/M, the magnetic hardness is √(K/μ₀M²), and the bound on the energy product is for a coercivity as large as that field.", "With so heavy an element, second variation can be a third off a self-consistent result.", "The anisotropy is for 0 K, and includes the dipolar energy. We haven't tested the orbital moments against measurements.", "An element's sites are numbered as they come in the structure.", "The remaining notes are on the crystal's structure and ground state.", "r²SCAN puts the magnetic metals Cr, Fe and Co too low in energy beside many of their compounds, so one that has been made can seem unstable, most of all where that element is among its competing phases.", "r²SCAN can give a metal moments that are too large, or that the real one lacks, and can choose the wrong order."], "structure": {"cell": {"a": 9.406, "b": 2.638, "c": 6.082, "beta": 104.44}, "sites": [["Co", "2a", 0, 0, 0], ["Co", "2a", 0.055, 0, 0.611], ["Co", "2a", 0.3373, 0, 0.6694], ["Co", "2a", 0.6662, 0, 0.348], ["Ir", "2a", 0.3894, 0, 0.2829], ["Ir", "2a", 0.7178, 0, 0.9383]], "relaxed_in": "r²SCAN", "starting_structure": "a calculated one from the Alexandria database"}, "values": {"anisotropy_constant_MJ_per_m3": 12.6, "anisotropy_energy_meV_per_magnetic_atom": 1.4, "easy_axis": "[1 0 −0.95]", "hard_axis": "[0.49 0 1]", "direction_is_clear_of_the_k_point_error": true, "anisotropy_field_T": 23, "magnetic_hardness_parameter": 2.89, "bound_on_the_energy_product_kJ_per_m3": 378, "spin_magnetisation_T": 1.38, "orbital_moments_μB": {"spins along [1 0 −0.95]": {"Co1": 0.122, "Co2": 0.086, "Co3": 0.109, "Co4": 0.116, "Ir1": 0.034, "Ir2": 0.026}, "spins along b": {"Co1": 0.106, "Co2": 0.088, "Co3": 0.098, "Co4": 0.101, "Ir1": 0.065, "Ir2": 0.066}}}, "ground_state": {"method": "r²SCAN", "program": "dft", "energy_above_hull_meV_per_atom": 22, "magnetic_order": "ferromagnetic"}, "notes_on_the_results": {"notes": ["Spin–orbit coupling is added to the collinear state by second variation. In r²SCAN the spin moments within atomic spheres are Co1 2.05, Co2 1.95, Co3 2.07, Co4 2.08, Ir1 0.53, Ir2 0.52 μB. The magnetic atoms are taken to be those of Co1, Co2, Co3 and Co4.", "The easiest direction is [1 0 −0.95]. Spins along b cost 1.44 meV per magnetic atom more, and along [0.49 0 1], the hardest, 1.61. The barrier between the first two is K = 12.64 MJ/m³, to within about 0.24 from the k-points and how they are summed.", "In meV per magnetic atom, the energy along b less that along [1 0 −0.95] is made of +1.44 from spin–orbit coupling in second variation with smearing, +0.01 from removing the smearing and −0.01 from the dipolar fields between the atoms (without a sample's shape). Half the change in each element's spin–orbit energy is Co −0.53, Ir +2.02. That splits what two elements cause together equally between them, and would add up to the first part if second order were exact.", "Orbital moments are means over a site's atoms, projected on orthogonalised (Löwdin) atomic orbitals, in second variation, and positive where parallel to the atom's spin.", "The dipolar part is summed over the spin density of the run without spin–orbit coupling. It leaves out each atom's field on itself, taking an atom to be all the points that lie nearest to it.", "In its projected form, r²SCAN sees the spin density only along the direction that is being tested, so a tilt of the spins away from that direction has no exchange field. Symmetry lets the spins cant when they lie along some of these directions. The projected form leaves out the energy of that canting, which can exceed the whole anisotropy, and reverse its sign.", "The finest k-mesh has 12,960 points. The directions' energies are summed on it by tetrahedra, which have no smearing but converge more slowly with the k-mesh. The density, the spin and orbital moments and the elements' shares have a Gaussian smearing of 0.1 eV. The PAW data and the cutoff, of 627 eV, are the defaults of the DFT code."]}, "run_times": {"this_property": ["r²SCAN single point (6 atoms, 480 k-points, spin-polarised): 22 s on 8 vCPUs (Intel Xeon).", "NumPy and SciPy, dipolar sum over the spin density: 2 s on 8 vCPUs (Intel Xeon).", "r²SCAN single point with force-theorem magnetic anisotropy, continued from the converged state, 2 runs (6 atoms, 480 k-points, spin-polarised): 3.7 min (3,840-point k-mesh for the non-self-consistent bands) and 9.4 min (12,960-point k-mesh for the non-self-consistent bands) on 8 vCPUs (Intel Xeon).", "Together these used 1.8 vCPU-hours."]}}